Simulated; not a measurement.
{"formula": "CuAlSnSe4", "space_group": "I-4", "property": "spin–orbit splittings at the band edges", "method": {"name": "r²SCAN with spin–orbit coupling", "program": "dft", "known_error": "In our tests on 11 semiconductors with no atom heavier than tellurium, r²SCAN's split-off energies were typically 5% under the measured ones (in Carrier and Wei, arXiv:cond-mat/0403409), while its gaps are usually too narrow, and its spin splittings have had only one test against measurement (Sakano et al., arXiv:1205.3005)."}, "notes": ["The bands, and so the gap, were made self-consistent with spin–orbit coupling, with no atom moved.", "The remaining notes are on the crystal's structure and ground state.", "r²SCAN+rVV10 puts Cu's and Ag's filled d levels too high, so such a compound's gap is typically 0.6 to 1.1 eV too narrow, and can close."], "caution": "Some of these results are doubtful; see the notes after them.", "values": {"r²SCAN_gap_without_the_coupling_eV": 0.93, "r²SCAN_gap_with_the_coupling_eV": 0.89, "valence_top_at": "Γ", "conduction_bottom_at": "Γ", "valence_split_off_energy_eV": 0.17, "valence_spin_splitting_meV": 0, "valence_spin_splitting_coefficient_α_eV_Å": 0.13, "conduction_spin_splitting_meV": 0, "conduction_spin_splitting_coefficient_α_eV_Å": 0.18}, "measured": ["Measured on CuAlSnSe4 (tetragonal): band gap 1.9 eV."], "structure": {"cell": {"a": 5.561, "c": 11.12}, "sites": [["Cu", "2a", 0, 0, 0], ["Al", "2b", 0, 0, 0.5], ["Sn", "2c", 0, 0.5, 0.25], ["Se", "8g", 0.2257, 0.2719, 0.6244]], "relaxed_in": "r²SCAN+rVV10", "starting_structure": "a calculated one from the Materials Project"}, "ground_state": {"method": "r²SCAN+rVV10", "program": "dft", "energy_above_hull_meV_per_atom": 11, "magnetic_order": "none"}, "notes_on_the_results": {"notes": ["r²SCAN's gap with the coupling, 0.89 eV, is well under HSE06's with spin–orbit coupling, 1.51, which can make the spin splittings many times too large.", "Without the coupling, the valence edge at Γ has three levels within 90 meV. With it, the second pair of levels there lies 71 meV lower than the first, and the third 219 meV lower. That fits one threefold level which the crystal field has split, with a split-off energy of 171 meV, though the levels' orbitals weren't examined.", "Without the coupling, the conduction edge isn't a threefold level that lies clear of the other bands, so it gets no split-off energy.", "Spins at the valence edge: the band's two branches lie within 1 meV of each other. Near Γ they part by 2αk, with a linear coefficient α of 0.13 eV Å across [0 0 1] and next to nothing along it. The spins turn the opposite way to k as k goes round the point, in Dresselhaus's pattern. Their component along any one axis makes up at most 50% of their squared length, with each direction of k weighted by its splitting squared. Rashba's pattern makes up 0% of the spins' squared length, with the same weights.", "Spins at the conduction edge: the band's two branches lie within 1 meV of each other. Near Γ they part by 2αk, with a linear coefficient α of 0.18 eV Å across [0 0 1] and next to nothing along it. The spins turn the opposite way to k as k goes round the point, in Dresselhaus's pattern. Their component along any one axis makes up at most 50% of their squared length, with each direction of k weighted by its splitting squared. Rashba's pattern makes up 0% of the spins' squared length, with the same weights."]}, "run_times": {"this_property": ["r²SCAN single point, 2 runs (7 atoms): 9 s (4×4×4 k-mesh) and 14 s (245 k-points) on 4 vCPUs (AMD EPYC).", "r²SCAN single point with band energies, 2 runs (7 atoms, 128 k-points): 9 s (bands at 3 k-points) and 23 s (bands at 126 k-points) on 4 vCPUs (AMD EPYC).", "r²SCAN+SOC single point with band energies (7 atoms, 5×5×5 k-mesh, with a search for the band edges over many further k-points): 24 s on 16 vCPUs (AMD EPYC).", "Together these used 10 vCPU-minutes."]}}